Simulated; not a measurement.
{"formula": "La2SiBr2", "space_group": "P-3m1", "property": "effective masses", "method": {"name": "r²SCAN+rVV10 without spin–orbit coupling or phonons, as the bare bands' conductivity masses, averaged over each edge's carriers at 300 K", "program": "The DFT code and BoltzTraP2 26.3.1", "known_error": "In our tests against HSE06 with spin–orbit coupling, r²SCAN's mean masses were 8% off for the electrons of 12 semiconductors and 13% off for the holes of nine, which were mostly too light."}, "notes": ["A carrier's mass is the harmonic mean over directions.", "The distance to the next band is the least at one k-point, among the states within 0.1 eV of the edge.", "Spin–orbit coupling splits a degenerate valence top, and can make the holes' density-of-states mass lighter."], "caution": "The crystal's structure or ground state is in some doubt; see the notes after the results.", "structure": {"cell": {"a": 4.404, "c": 9.881}, "sites": [["La", "2d", "1/3", "2/3", 0.1724], ["Si", "1a", 0, 0, 0], ["Br", "2d", "1/3", "2/3", 0.6494]], "relaxed_in": "r²SCAN+rVV10", "starting_structure": "a calculated one, made by putting other elements into a structure from the Materials Project or the Crystallography Open Database and relaxing it with the learned potential PET-OMat"}, "values": {"electron_mass_mₑ": 0.38, "electron_masses_by_direction_mₑ": {"in the ab plane": 0.29, "along c": 1.0}, "electron_density_of_states_mass_mₑ": 1.1, "effective_density_of_conduction_states_at_300_K_per_cm3": 3.1e+19, "conduction_bottom_at": "M", "distance_to_the_next_conduction_band_eV": 1.81, "hole_mass_mₑ": 1.7, "hole_masses_by_direction_mₑ": {"in the ab plane": 1.2, "along c": 33}, "hole_density_of_states_mass_mₑ": 5.7, "effective_density_of_valence_states_at_300_K_per_cm3": 3.4e+20, "valence_top_at": "Γ", "distance_to_the_next_valence_band_eV": 0.0}, "ground_state": {"method": "r²SCAN+rVV10", "program": "dft", "energy_above_hull_meV_per_atom": 21, "magnetic_order": "none"}, "notes_on_the_results": {"notes": ["Two bands meet at the valence top, to within 5 meV.", "The remaining notes are on the crystal's structure and ground state.", "In r²SCAN+rVV10, a gap as narrow as this crystal's is often half the real one, or less."]}, "run_times": {"this_property": ["r²SCAN+rVV10 single point with band energies (5 atoms, 196 k-points, bands at 54 k-points): 7 s on 4 vCPUs (Intel Xeon).", "r²SCAN+rVV10 single point with band energies, 5 runs (5 atoms, 196 k-points): from 4 s (bands at 251 k-points) to 9 s (bands at 320 k-points) on 16 vCPUs, summing to 29 s.", "BoltzTraP2, band interpolation and Boltzmann transport (5 atoms, 3 bands, 789 irreducible k-points): 49 s on 4 vCPUs (AMD EPYC).", "Together these used 11 vCPU-minutes."]}}